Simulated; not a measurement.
{"formula": "NdBr2F", "space_group": "R3m", "property": "Bader charges", "method": {"name": "r²SCAN+rVV10, with Bader's analysis of the density", "program": "our DFT code", "known_error": "In our tests on ten compounds of lanthanides with 4f in the core, our DFT code's charge on the lanthanide was 0.03 to 0.08 e higher than VASP's, and no other element's differed by more."}, "notes": ["A Bader charge is not an oxidation state: in a salt it's usually smaller, and in an alloy it also counts how the atoms share the space.", "Our own script averages the atoms' charges, and gives any maximum of the density on a bond between two like atoms of a non-metal or metalloid to those atoms.", "The remaining notes are on the crystal's structure and ground state.", "Nd is calculated as trivalent, with its 4f electrons held in the core, so their moment and levels are left out. Its PAW file is pslibrary's, regenerated with an added f projector that was set by agreement with VASP.", "The gap in r²SCAN+rVV10 is usually too narrow, but the 4f levels that are left out, above all Pr's and Tb's, can really lie inside a wide gap, and make the real one narrower still."], "values": {"mean_charges_e": {"Nd": 2.19, "Br": -0.68, "F": -0.84}, "mean_basin_volumes_Å3": {"Nd": 17.4, "Br": 36.5, "F": 11.6}}, "structure": {"cell": {"a": 4.109, "c": 21.02}, "sites": [["Nd", "3a", 0, 0, 0], ["Br", "3a", 0, 0, 0.2405], ["Br", "3a", 0, 0, 0.4262], ["F", "3a", 0, 0, 0.6666]], "relaxed_in": "r²SCAN+rVV10", "starting_structure": "a calculated one from the Alexandria database"}, "ground_state": {"method": "r²SCAN+rVV10", "program": "our DFT code", "energy_above_hull_meV_per_atom": 0, "magnetic_order_without_4f_moments": "none"}, "notes_on_the_results": {"notes": ["The remaining notes are on the crystal's structure and ground state.", "The crystal's relaxation began in space group Cm with 4 atoms in the primitive cell, and ended within 0.03 Å of the higher symmetry of space group R3m."]}, "run_times": {"this_property": ["Our DFT code, r²SCAN+rVV10 single point with Bader charges (4 atoms, 405 k-points): 24 s on 4 vCPUs (Intel Xeon)."]}}